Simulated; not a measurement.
{"material": "perovskite SrTiO₃ with 3 Ba for Sr in 4 formula units, in the lowest arrangement found, as a (001) film clamped to the lattice of SrVO₃", "wanted": "its permittivity, soft modes and gap, as a capacitor's dielectric", "series": ["perovskite SrTiO₃ with n times 1 Ba for Sr, in the lowest arrangement found, as a (001) film clamped to the lattice of SrVO₃: the share changes", "perovskite SrTiO₃ with 3 Ba for Sr in 4 formula units, in the lowest arrangement found, as a (001) film clamped to the lattice of an electrode: the electrode changes"], "method": "Plane-wave PAW DFT in VASP 6.6.1 (a patched build, r10), at 0 K and without spin, in a neutral periodic cell, SrBa₃Ti₄O₁₂. It has a cutoff of 600 eV, mostly the GW potentials, a correction for Pulay stress, and 16 k-points, moved a quarter of a step off Γ. The learned potential PET-MAD searched for distortions from 33 shaken starts, and PBEsol relaxed its lowest minimum. Each functional relaxed the atoms and the lattice itself, and went on downhill wherever a vibration at Γ was unstable, alone or with a strain, whose stiffness was taken from the learned potential. So only distortions with this cell's period were tried. The film is a bulk cell with no surfaces, which can stretch and shear out of its plane. Its strain is counted from the stress-free cell's lattice in the same functional, made cubic at its own volume, and is positive in tension. The electrode gives only its lattice, which is relaxed in that functional without spin. The misfit is between the two crystals' lattices, each averaged to its ideal phase's symmetry. Force constants are by central differences: along all 57 directions in PBEsol, and along the soft and polar ones (12 in r²SCAN+rVV10 and 13 in the LDA) in the others, with PBEsol's between the rest. Optical permittivities and Born charges are by perturbation theory, which VASP doesn't have for meta-GGAs. So each permittivity that is labelled r²SCAN+rVV10 has that functional's structure and forces, but PBEsol's optical part and Born charges on that structure. For fields of 1 MV/cm, the atoms are relaxed at fixed strain under the field's forces on their zero-field Born charges, with the symmetry that the field leaves. Gaps are on a finer mesh through Γ. A hybrid's is for the r²SCAN+rVV10 structure, as PBEsol's gap there plus the hybrid's change from it on a coarse mesh. The dielectric-dependent hybrid is PBE0 with its share of exact exchange set to 1 over PBEsol's mean optical permittivity there.", "definitions": "Permittivities are relative and at fixed strain, for one domain with classical ions at 0 K, and have no part from moving walls, hopping defects or carriers. a, b and c are the conventional axes of the ideal perovskite structure, as this cell deforms them. Where it shears them, values along a, b and c are along the three perpendicular directions that lie nearest to them. A mean is a third of the trace. A numerical range is for every force constant being 0.1 eV/Å² stiffer or softer, and a permittivity is given as over a value where a direction that carries a dipole is too flat to resolve. The permittivity between two fields is the change in electric displacement over the change in field, each applied to the relaxed cell. An axis's soft mode is the lowest transverse vibration that gives at least a tenth of the ions' permittivity along it, or else the one that gives most. Where several give about a tenth, a slight change in the forces can change which that is. Even with no strain, a film's plane can split equal vibrations, and so their share. A negative frequency is an imaginary one. A polar distortion is one that allows a polarisation which the ions on their ideal sites wouldn't, and may be only a dopant's off-centring. Shifts are from the nearest ideal sites, less the anions' mean shift. Their polarisation has no part from the electrons, and includes that of the atoms that move around a dopant or vacancy, which isn't ferroelectricity. Space groups hold within 0.012 Å, and coordinations are Hoppe's effective ones. A cell's framework is the bonds of the cations on Ti's sites, up to 1.3 times each one's mean length. The cell counts as its phase while it keeps most of the ideal framework's bonds, gains few others, and keeps roughly its shape, so it may be tilted, distorted, or rebuilt around a dopant.", "known_errors": ["Against measurements, where the first method is judged by marks that were set beforehand. In these checks alone, a cell with any polar distortion counts as having a 1/ε of 0, since none of the measured crystals is ferroelectric.", "1/ε of titanates and KTaO₃ at room temperature, in r²SCAN+rVV10, PBEsol and the LDA: 5 values are off by a mean 46%, 61% and 32%, or with signs −43%, −61% and −12% (mark 20%). That misses. Scored again afterwards, with each polar cell's own permittivity: 5 values are off by a mean 36%, 42% and 32%, or with signs −33%, −41% and −12%.", "1/ε of rutile, titanates and BaZrO₃ under 50 K, in r²SCAN+rVV10, PBEsol and the LDA: 6 values are off by a mean 32%, 49% and 31%, or with signs −27%, −49% and −2.7% (mark 20%). That misses.", "1/ε between undoped oxides or their axes, in r²SCAN+rVV10, PBEsol and the LDA: 20 changes are off by 23%, 24% and 26% of their mean size (mark 50%); the sign is right in 20, 20 and 20 of 20 (mark 80%). That passes. Scored again afterwards, with each polar cell's own permittivity: 20 changes are off by 24%, 26% and 26% of their mean size; the sign is right in 20, 19 and 20 of 20.", "1/ε with doping or alloying, in rutile, perovskites and MgO, where Al in rutile has only a sign, in r²SCAN+rVV10, PBEsol and the LDA: 7 changes are off by 132%, 122% and 136% of their mean size (mark 50%); the sign is right in 8, 5 and 7 of 10 (mark 80%). That misses. Scored again afterwards, with each polar cell's own permittivity: 7 changes are off by 62%, 72% and 63% of their mean size; the sign is right in 8, 6 and 7 of 10.", "Whether a crystal, alloy or strained film is ferroelectric when cold, in r²SCAN+rVV10, PBEsol and the LDA: it's right in 17, 15 and 17 of 19 (mark 80%). That passes.", "Anatase's soft mode under strain, with no measurement on strained rutile, in r²SCAN+rVV10, PBEsol and the LDA: 3 changes are off by 113%, 121% and 62% of their mean size (mark 50%); the sign is right in 3, 3 and 3 of 3 (mark 100%). That misses.", "SrTiO₃'s permittivity between ±1 MV/cm at room temperature, from a fit that is probably extrapolated, and which of two directions in rutile a field lowers more, in r²SCAN+rVV10, PBEsol and the LDA: 1 value is off by 39%, 54% and 17%, or with signs 39%, 54% and 17% (mark 30%); the sign is right in 1, 1 and 1 of 1 (mark 100%). That misses.", "Undoped oxides' soft modes at room temperature, in r²SCAN+rVV10, PBEsol and the LDA: 11 values are off by a mean 17%, 27% and 15%, or with signs −14%, −27% and −9% (mark 15%). That misses.", "Lattice constants from rutile to RuO₂, IrO₂ and SnO₂, in r²SCAN+rVV10, PBEsol and the LDA: 6 changes are off by 10%, 17% and 16% of their mean size (mark 20%); the sign is right in 6, 6 and 6 of 6 (mark 100%). That passes.", "Undoped oxides' lattice constants at room temperature, in r²SCAN+rVV10, PBEsol and the LDA: 12 values are off by a mean 0.2%, 0.3% and 1.2%, or with signs −0.2%, −0.3% and −1.2% (mark 0.5%). That passes.", "Undoped oxides' optical permittivity, which for the first method is PBEsol's on its structure, in r²SCAN+rVV10, PBEsol and the LDA: 7 values are off by a mean 15%, 16% and 15%, or with signs 15%, 16% and 15% (mark 10%). That misses.", "Undoped oxides' gaps, mostly optical ones, in HSE06, the dielectric-dependent hybrid, r²SCAN+rVV10, PBEsol and the LDA: 18 values are off by a mean 8%, 6%, 29%, 42% and 40%, or with signs −2.6%, 3.0%, −29%, −42% and −40% (mark 10%); 11 changes are off by 38%, 20%, 38%, 48% and 43% of their mean size (mark 50%); the sign is right in 10, 11, 10, 9 and 10 of 11 (mark 80%). That passes.", "Undoped SrTiO₃ is slightly ferroelectric here in r²SCAN+rVV10 and PBEsol, but not in the LDA, so a change that undoes this can raise its permittivity. The real crystal isn't polar even when cold, because of its ions' quantum motion, which is left out here.", "A ferroelectric cell's permittivity is that of one frozen domain. So a dopant or strain that makes it more polar can lower it here, and yet raise it at room temperature, by bringing the Curie point nearer. No such permittivity has a check against measurements.", "A finer k-mesh moved a soft mode's force constant by up to 0.1 eV/Å² in rutile, anatase and SrTiO₃, which is about 3% of a permittivity of 100, and 30% of one of 1,000. Equivalent axes can differ by as much. Four cases were repeated whole on finer meshes, which moved their gaps by under 1%.", "In the first 63 repeats in Quantum ESPRESSO, with other potentials, PBEsol's 1/ε differed by a median 3%. Soft crystals differed more: KTaO₃'s permittivity was about 330 here and 2,500 there, and BaO's 109 and 75.", "A doped cell is one arrangement, and not an average over them. So the arrangement, and the cell's shape, can decide the sign of a change, and of a trend with the share.", "The learned potential slightly favours polar forms. Of the first 135 cells that were searched again from another seed, two ended lower, by 1 and 4 meV per formula unit. "], "doubts": ["Some of these results are doubtful; see the notes after them."], "static_permittivity_normal_to_the_film": {"r²SCAN+rVV10": 18.4, "PBEsol": 19.6, "LDA": 20.9}, "static_permittivity_along_a_b_c": {"r²SCAN+rVV10": [49.8, 49.8, 18.4], "PBEsol": [52.5, 52.5, 19.6], "LDA": [48.6, 48.6, 20.9]}, "mean_static_permittivity": {"r²SCAN+rVV10": 39.3, "PBEsol": 41.5, "LDA": 39.3}, "optical_permittivity_along_a_b_c": {"PBEsol on the r²SCAN+rVV10 structure": [6.04, 6.04, 5.05], "PBEsol": [6.03, 6.03, 5.06], "LDA": [6.18, 6.18, 5.22]}, "normal to the film": {"static_permittivity's_numerical_range": {"r²SCAN+rVV10": [18.2, 18.6], "PBEsol": [19.4, 19.9], "LDA": [20.6, 21.1]}, "permittivity_between_fields_of_±1_MV_per_cm": {"r²SCAN+rVV10": 18.3, "PBEsol": 19.4, "LDA": 20.7}, "polarisation_gained_in_each_field_uC_per_cm2": {"r²SCAN+rVV10": [1.54, 1.52], "PBEsol": [1.65, 1.62], "LDA": [1.76, 1.72]}, "energy_stored_in_each_field_J_per_cm3": {"r²SCAN+rVV10": [0.76, 0.75], "PBEsol": [0.82, 0.82], "LDA": [0.87, 0.85]}}, "soft_mode_along_a_b_c_per_cm": {"r²SCAN+rVV10": [187, 187, 170], "PBEsol": [177, 177, 160], "LDA": [186, 186, 173]}, "its_share_of_the_ions'_permittivity": {"r²SCAN+rVV10": [0.11, 0.11, 0.53], "PBEsol": [0.14, 0.14, 0.56], "LDA": [0.15, 0.15, 0.48]}, "the_cell's_lowest_and_highest_optical_vibration_per_cm": {"PBEsol": [98, 832]}, "gap_eV": {"r²SCAN+rVV10": 2.33, "PBEsol": 1.91, "LDA": 1.9, "HSE06": 3.48, "dielectric-dependent hybrid": 3.53}, "dielectric-dependent_hybrid's_share_of_exact_exchange": 0.175, "space_group": {"r²SCAN+rVV10": "P4mm, with a polar distortion", "PBEsol": "P4mm, with a polar distortion", "LDA": "P4mm, with a polar distortion"}, "a_b_c_A": {"r²SCAN+rVV10": [3.818, 3.818, 4.273], "PBEsol": [3.811, 3.811, 4.266], "LDA": [3.776, 3.776, 4.17]}, "angles_deg": {"r²SCAN+rVV10": [90.0, 90.0, 90.0], "PBEsol": [90.0, 90.0, 90.0], "LDA": [90.0, 90.0, 90.0]}, "volume_per_formula_unit_A3": {"r²SCAN+rVV10": 62.3, "PBEsol": 61.94, "LDA": 59.46}, "mean_polar_shift_of_Ti_along_a_b_c_A": {"r²SCAN+rVV10": [0.0, 0.0, -0.28], "PBEsol": [0.0, 0.0, -0.286], "LDA": [0.0, 0.0, -0.247]}, "polarisation_of_the_ions'_shifts_by_formal_charges_uC_per_cm2": {"r²SCAN+rVV10": 40.1, "PBEsol": 42.0, "LDA": 37.1}, "mean_angle_at_the_anions_that_join_octahedra_deg": {"r²SCAN+rVV10": 169.8, "PBEsol": 169.4, "LDA": 170.6}, "as_a_film": {"normal_along_a_b_c": [0.0, 0.0, 1.0], "electrode's_a_A": {"r²SCAN+rVV10": [3.818], "PBEsol": [3.811], "LDA": [3.776]}, "strain_of_a_that_sets_the_plane_percent": {"r²SCAN+rVV10": [-4.02], "PBEsol": [-3.91], "LDA": [-3.78]}, "mean_stress_in_the_plane_GPa": {"r²SCAN+rVV10": -10.3, "PBEsol": -9.3, "LDA": -12.0}, "energy_over_the_stress-free_cell_meV_per_formula_unit": {"r²SCAN+rVV10": 150.0, "PBEsol": 136.5, "LDA": 169.6}}, "what_explains_them_in_r²SCAN+rVV10": {"by_element": {"Ba": {"mean_bond_A": 2.787, "shortest_bond_A": 2.707, "coordination": 11.2, "largest_shift_A": 0.2, "mean_PBEsol_born_charge_along_a_b_c_e": [2.76, 2.76, 2.94]}, "Sr": {"mean_bond_A": 2.727, "shortest_bond_A": 2.632, "coordination": 10.6, "largest_shift_A": 0.29, "mean_PBEsol_born_charge_along_a_b_c_e": [2.55, 2.55, 2.74]}, "Ti": {"mean_bond_A": 1.899, "shortest_bond_A": 1.802, "coordination": 5.0, "largest_shift_A": 0.32, "mean_PBEsol_born_charge_along_a_b_c_e": [6.86, 6.86, 4.52]}, "O": {"largest_shift_A": 0.09, "mean_PBEsol_born_charge_along_a_b_c_e": [-3.19, -3.19, -2.47]}}, "framework's_bonds": {"ideal": 24, "lost": 2, "new": 0}, "valence_edge": {"over_the_mean_potential_at_the_oxygen_cores_eV": 122.52, "elements'_shares": {"O": 0.99}}, "conduction_edge": {"over_the_mean_potential_at_the_oxygen_cores_eV": 124.84, "elements'_shares": {"Ti": 0.96}}}, "changes": {"from": "perovskite SrTiO₃ with 3 Ba for Sr in 4 formula units, in the lowest arrangement found, as a (001) film at 0% biaxial strain", "1000 over the static permittivity normal to the film": {"r²SCAN+rVV10": 40.2, "PBEsol": 38.3, "LDA": 41.7, "methods_agree_on_the_sign": "yes"}, "1000 over the mean static permittivity": {"r²SCAN+rVV10": 11.2, "PBEsol": 11.4, "LDA": 18.6, "methods_agree_on_the_sign": "yes"}, "the permittivity between fields of ±1 MV/cm normal to the film": {"r²SCAN+rVV10": -258.7, "PBEsol": -260.6, "LDA": -229.3, "methods_agree_on_the_sign": "yes"}, "the gap, in eV": {"r²SCAN+rVV10": -0.3, "PBEsol": -0.31, "LDA": -0.13, "HSE06": -0.26, "dielectric-dependent hybrid": -0.2, "methods_agree_on_the_sign": "yes"}}, "r²SCAN+rVV10_structure": {"cell_A": [[3.818, 3.818, 0.0], [3.818, -3.818, 0.0], [0.0, 0.0, -8.546]], "fractional_positions": {"Ba": "0.0000 0.0000 0.5121; 0.5000 0.5000 0.5120; 0.5000 0.5000 0.0101", "Sr": "0.0000 0.0000 0.0222", "Ti": "0.0000 0.5000 0.7762; 0.0000 0.5000 0.2658; 0.5000 0.0000 0.7762; 0.5000 0.0000 0.2658", "O": "0.0000 0.5000 0.4782; 0.0000 0.5000 0.9871; 0.2496 0.2496 0.7458; 0.5000 0.0000 0.4782; 0.2477 0.2477 0.2364; 0.5000 0.0000 0.9871; 0.2496 0.7504 0.7458; 0.2477 0.7523 0.2364; 0.7504 0.2496 0.7458; 0.7504 0.7504 0.7458; 0.7523 0.2477 0.2364; 0.7523 0.7523 0.2364"}}, "notes_on_the_results": {"doubts": ["The functionals end in different forms of the perovskite cell, whose framework's bonds number 22 in r²SCAN+rVV10, 22 in PBEsol and 24 in the LDA.", "The dopants have one of several orientations to the film, the same at every strain. In the stress-free cell, PBEsol's permittivity is 88.6 normal to this plane, and 73.4 to 88.6 over the planes that are equivalent without dopants or distortions.", "In r²SCAN+rVV10, PBEsol and the LDA the cell is polar, so its permittivity may be a frozen ferroelectric's, and far from that at room temperature."]}, "run_times": ["a search with the learned potential PET-MAD, 3 runs (20 atoms): 46 to 95 s each on 16 vCPUs (AMD EPYC, Intel Xeon).", "PBEsol relaxation in VASP, 7 runs (20 atoms): 135 to 688 s each on 16 vCPUs (AMD EPYC, Intel Xeon).", "PBEsol forces on displaced atoms in VASP, 6 runs (20 atoms): 893 to 1,445 s each on 16 vCPUs (AMD EPYC).", "r²SCAN+rVV10 relaxation in VASP, 3 runs (20 atoms): 915 to 1,562 s each on 16 vCPUs (AMD EPYC, Intel Xeon).", "PBEsol permittivity and Born charges by perturbation theory in VASP, 3 runs (20 atoms): 692 to 1,709 s each on 16 vCPUs (AMD EPYC).", "r²SCAN+rVV10 forces on displaced atoms in VASP, 7 runs (20 atoms): 607 to 1,011 s each on 16 vCPUs (AMD EPYC, Intel Xeon).", "r²SCAN+rVV10 relaxation under constant forces in VASP, 2 runs (20 atoms): 810 to 888 s each on 16 vCPUs (AMD EPYC, Intel Xeon).", "r²SCAN+rVV10 levels on a fine mesh in VASP (20 atoms): 537 s on 16 vCPUs (AMD EPYC).", "PBEsol relaxation under constant forces in VASP, 2 runs (20 atoms): 138 to 248 s each on 16 vCPUs (AMD EPYC).", "PBEsol levels on a fine mesh in VASP, 3 runs (20 atoms): 154 to 241 s each on 16 vCPUs (AMD EPYC, Intel Xeon).", "LDA relaxation in VASP, 3 runs (20 atoms): 278 to 1,064 s each on 16 vCPUs (AMD EPYC, Intel Xeon).", "LDA forces on displaced atoms in VASP, 4 runs (20 atoms): 113 to 752 s each on 16 vCPUs (AMD EPYC, Intel Xeon).", "LDA permittivity and Born charges by perturbation theory in VASP (20 atoms): 971 s on 16 vCPUs (AMD EPYC).", "LDA relaxation under constant forces in VASP, 2 runs (20 atoms): 123 to 197 s each on 16 vCPUs (AMD EPYC).", "LDA levels on a fine mesh in VASP (20 atoms): 174 s on 16 vCPUs (AMD EPYC).", "HSE06 single point in VASP, 2 runs (20 atoms): 292 to 490 s each on 32 vCPUs (AMD EPYC, Intel Xeon).", "dielectric-dependent hybrid single point in VASP (20 atoms): 489 s on 32 vCPUs (AMD EPYC)."]}